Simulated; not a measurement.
{"material": "amorphous La₀.₇Ba₀.₃O₁.₃₅ on Si", "family": "amorphous insulators on silicon, germanium and other cubic channels", "design": {"channel": "Si", "host": "La", "guest": "Ba", "share": 0.3, "nitrogen": 0}, "what": "one periodic stack of amorphous La₀.₇Ba₀.₃O₁.₃₅ and Si(001), with two interfaces", "formula": "Ba13La30O74Si88", "method": "A stack is periodic, with two abrupt interfaces on Si(001), and has no native oxide, interlayer, hydrogen or fixed charge. The insulator has just enough extra anions to take the electrons of the faces' cut bonds. The insulator was melted and quenched between the faces by the learned potential PET-MAD, with every mass set to 25 u, under restraints that keep the channel whole, its back bonds free of anions, the anions apart and the film unpolarised. Then r²SCAN relaxed it for up to about eight steps at one k-point, with the channel's inner planes held, and lined up the two sides by the potentials at their atoms. The insulator's edges are medians over 6 cells of the glass alone, which PET-MAD quenched and r²SCAN relaxed. They are from PBE0 with 1/ε∞ of exact exchange, in one snapshot of PET-MAD's zero-point and 300 K vibrations. The channel's edges are HSE06's at r²SCAN's lattice, with the valence edge raised as spin–orbit coupling raises r²SCAN's. The code is our DFT code, but for the channel's lattice and spin–orbit shift and the glass's ε∞, which are VASP's.", "check_against_measurements": {"summary": "This method failed its check, against internal photoemission from one group on 12 channels and photoemission from seven groups on silicon. Between channels, a change in the insulator's conduction edge over the channel's valence edge was 0.68 eV off (root mean square), where 0.5 was allowed and predicting no change gives 0.70. A change of insulator was 0.69 eV off for electrons, against 0.64, and 0.87 for holes, against 0.92. Without silica, both were about twice as far off as predicting no change. Against internal photoemission, the conduction edges of insulators other than silica lay 0.5 eV too low on silicon, on average, and 0.5 eV too high on germanium. Barriers for holes were 0.7 eV too high on average, and Al₂O₃'s and HfO₂'s on silicon 0.9 to 2.3 eV too high. Nine of the alloy channels weren't compared, SiGe among them. The channel's gap, which the barrier for electrons subtracts, is unchecked, as are the density, the permittivity and the bonds.", "properties": {}}, "caveats": ["The potential feels no long-range field, and it sets where the ions near the interface end up, and so the interface's dipole. Melting eight pairs again in r²SCAN moved their mean barriers by up to 0.7 eV, and the standard errors leave that out.", "A stack has a gap if r²SCAN gives it over 0.3 eV at its one k-point. The others are averaged in, and the mean is unsound if they are the majority.", "By our own rule, a cell is partly crystallised if its cations' strongest Bragg peak is over half a perfect crystal's. Glassy ones have 0.15 to 0.4 of it, and some lie between.", "The hybrid's gaps of these glasses can miss those of real films by about 2 eV either way. Silica's is 9.9 eV against a measured 8.9 (Afanas'ev and Stesmans, 2000)."], "against_photoemission": "This very pair wasn't compared. In the check's AlLaO₃ on Si, the insulator's conduction edge over the channel's valence edge is within 0.1 eV of one group's measured value, and the barrier for holes is 0.36 eV above what follows from that group's gap of the insulator. In the check's LaLuO₃ on Si, the insulator's conduction edge over the channel's valence edge is 0.12 eV below one group's measured value, and the barrier for holes is 0.21 eV above what follows from that group's gap of the insulator. In the check's LaScO₃ on Si, the insulator's conduction edge over the channel's valence edge is 0.18 eV below one group's measured value, and the barrier for holes is within 0.1 eV of what follows from that group's gap of the insulator. This design may miss by another amount.", "this_stack": {"electron_barrier_ev": 1.319, "hole_barrier_ev": 2.222, "r2scan_gap_at_one_k_point_ev": 1.177}, "mean_of_all_stacks": {"electron_barrier_ev": 1.334, "hole_barrier_ev": 2.207, "percent_with_a_gap": 90.0}, "partly_crystallised": false, "strongest_bragg_peak_of_the_cations": 0.347, "mean_atom_of_the_channel_faces": {"bonds_to_insulator_anions": 2.0, "bonds_to_insulator_cations": 0.0, "bonds_along_the_face": 0.0, "share_with_under_four_bonds": 0.0}, "largest_force_left_ev_angstrom": 0.124, "quench_ps": 13.8, "structure_from_learned_potential": {"lattice_angstrom": [[10.88, 0.0, 0.0], [0.0, 10.88, 0.0], [0.0, 0.0, 34.15]], "sites_fractional": [["Si", 0.9797, 0.9767, 0.3983], ["Si", 0.2685, 0.2716, 0.4001], ["Si", 0.0198, 0.5253, 0.3983], ["Si", 0.2351, 0.7293, 0.4], ["Si", 0.518, 0.0232, 0.4007], ["Si", 0.7289, 0.2265, 0.3973], ["Si", 0.4882, 0.4752, 0.3977], ["Si", 0.7792, 0.7666, 0.3987], ["Si", 0.1245, 0.3759, 0.36], ["Si", 0.3748, 0.1266, 0.3603], ["Si", 0.1275, 0.8728, 0.3602], ["Si", 0.3784, 0.6238, 0.3598], ["Si", 0.6271, 0.3706, 0.3574], ["Si", 0.872, 0.1186, 0.3585], ["Si", 0.6281, 0.8771, 0.3613], ["Si", 0.8805, 0.6283, 0.3574], ["Si", 0.9991, 0.2492, 0.3199], ["Si", 0.2507, 0.0003, 0.3202], ["Si", 0.004, 0.7526, 0.318], ["Si", 0.2506, 0.4998, 0.3192], ["Si", 0.498, 0.2486, 0.3183], ["Si", 0.7479, 0.9976, 0.3183], ["Si", 0.5025, 0.7517, 0.3202], ["Si", 0.7518, 0.5009, 0.3191], ["Si", 0.125, 0.125, 0.2788], ["Si", 0.375, 0.375, 0.2788], ["Si", 0.125, 0.625, 0.2788], ["Si", 0.375, 0.875, 0.2788], ["Si", 0.625, 0.125, 0.2788], ["Si", 0.875, 0.375, 0.2788], ["Si", 0.625, 0.625, 0.2788], ["Si", 0.875, 0.875, 0.2788], ["Si", 0.0, 0.0, 0.2389], ["Si", 0.25, 0.25, 0.2389], ["Si", 0.0, 0.5, 0.2389], ["Si", 0.25, 0.75, 0.2389], ["Si", 0.5, 0.0, 0.2389], ["Si", 0.75, 0.25, 0.2389], ["Si", 0.5, 0.5, 0.2389], ["Si", 0.75, 0.75, 0.2389], ["Si", 0.125, 0.375, 0.1991], ["Si", 0.375, 0.125, 0.1991], ["Si", 0.125, 0.875, 0.1991], ["Si", 0.375, 0.625, 0.1991], ["Si", 0.625, 0.375, 0.1991], ["Si", 0.875, 0.125, 0.1991], ["Si", 0.625, 0.875, 0.1991], ["Si", 0.875, 0.625, 0.1991], ["Si", 0.0, 0.25, 0.1593], ["Si", 0.25, 0.0, 0.1593], ["Si", 0.0, 0.75, 0.1593], ["Si", 0.25, 0.5, 0.1593], ["Si", 0.5, 0.25, 0.1593], ["Si", 0.75, 0.0, 0.1593], ["Si", 0.5, 0.75, 0.1593], ["Si", 0.75, 0.5, 0.1593], ["Si", 0.125, 0.125, 0.1195], ["Si", 0.375, 0.375, 0.1195], ["Si", 0.125, 0.625, 0.1195], ["Si", 0.375, 0.875, 0.1195], ["Si", 0.625, 0.125, 0.1195], ["Si", 0.875, 0.375, 0.1195], ["Si", 0.625, 0.625, 0.1195], ["Si", 0.875, 0.875, 0.1195], ["Si", 0.9983, 0.0037, 0.0794], ["Si", 0.2483, 0.2515, 0.08], ["Si", 0.9978, 0.5017, 0.0785], ["Si", 0.2507, 0.75, 0.0784], ["Si", 0.4991, 0.0007, 0.0789], ["Si", 0.7476, 0.2524, 0.078], ["Si", 0.498, 0.5012, 0.079], ["Si", 0.7512, 0.749, 0.0794], ["Si", 0.1221, 0.3742, 0.0394], ["Si", 0.3734, 0.1284, 0.0397], ["Si", 0.1262, 0.8797, 0.0399], ["Si", 0.374, 0.6249, 0.0373], ["Si", 0.6201, 0.3758, 0.0375], ["Si", 0.8759, 0.1311, 0.0378], ["Si", 0.6245, 0.8732, 0.0397], ["Si", 0.876, 0.6274, 0.0372], ["Si", 0.0203, 0.2364, 0.9966], ["Si", 0.23, 0.0242, 0.0006], ["Si", 0.9868, 0.7777, 0.9994], ["Si", 0.26, 0.48, 0.9991], ["Si", 0.4717, 0.2695, 0.9976], ["Si", 0.7693, 0.9809, 0.0022], ["Si", 0.521, 0.7323, 0.9981], ["Si", 0.7282, 0.52, 0.9987], ["O", 0.4071, 0.3604, 0.7381], ["La", 0.7574, 0.4937, 0.4726], ["La", 0.9863, 0.5305, 0.9336], ["La", 0.3491, 0.8713, 0.7473], ["La", 0.4983, 0.8418, 0.6502], ["O", 0.1363, 0.2396, 0.7032], ["O", 0.4839, 0.1184, 0.5201], ["O", 0.987, 0.2873, 0.9531], ["La", 0.2128, 0.8245, 0.9085], ["O", 0.5105, 0.6563, 0.6122], ["O", 0.0314, 0.0382, 0.4378], ["La", 0.1787, 0.2417, 0.5484], ["O", 0.5822, 0.2157, 0.8016], ["O", 0.9535, 0.1391, 0.7939], ["La", 0.709, 0.0589, 0.5101], ["Ba", 0.227, 0.7642, 0.5955], ["La", 0.9673, 0.5169, 0.7392], ["O", 0.843, 0.8987, 0.5411], ["O", 0.5965, 0.8789, 0.5034], ["La", 0.7473, 0.0793, 0.8175], ["O", 0.8793, 0.47, 0.6021], ["O", 0.6209, 0.6218, 0.9858], ["O", 0.7315, 0.0268, 0.7488], ["O", 0.4757, 0.7818, 0.9556], ["O", 0.0983, 0.7496, 0.8434], ["Ba", 0.2153, 0.5741, 0.4905], ["O", 0.7193, 0.1205, 0.5762], ["O", 0.1249, 0.1284, 0.9877], ["O", 0.1343, 0.8816, 0.7544], ["O", 0.9764, 0.7513, 0.6164], ["O", 0.2932, 0.7635, 0.4422], ["La", 0.9668, 0.6183, 0.5615], ["O", 0.3274, 0.2435, 0.5983], ["La", 0.8551, 0.2964, 0.5621], ["O", 0.0609, 0.4738, 0.8736], ["O", 0.9656, 0.4793, 0.4399], ["O", 0.3821, 0.3718, 0.4101], ["O", 0.7903, 0.2786, 0.8537], ["La", 0.6536, 0.4151, 0.8159], ["O", 0.1263, 0.5897, 0.6981], ["La", 0.0692, 0.9628, 0.8165], ["O", 0.2194, 0.1674, 0.8311], ["La", 0.5159, 0.7446, 0.4551], ["Ba", 0.8629, 0.8897, 0.9096], ["Ba", 0.7706, 0.6077, 0.6528], ["O", 0.4871, 0.0602, 0.6571], ["O", 0.8768, 0.4003, 0.696], ["O", 0.4346, 0.6905, 0.5148], ["La", 0.4314, 0.0801, 0.828], ["O", 0.3332, 0.3785, 0.5156], ["O", 0.3332, 0.672, 0.8806], ["La", 0.0586, 0.8021, 0.693], ["La", 0.869, 0.9498, 0.6078], ["O", 0.8755, 0.878, 0.9897], ["O", 0.9112, 0.135, 0.5066], ["Ba", 0.7463, 0.2458, 0.9273], ["O", 0.682, 0.6677, 0.8047], ["O", 0.7004, 0.8371, 0.6197], ["O", 0.1785, 0.5423, 0.5824], ["O", 0.6193, 0.0403, 0.878], ["La", 0.5064, 0.7303, 0.8379], ["La", 0.8863, 0.6675, 0.8338], ["Ba", 0.5511, 0.1751, 0.7237], ["La", 0.7017, 0.8175, 0.7532], ["O", 0.2202, 0.2391, 0.4435], ["O", 0.8796, 0.8709, 0.4143], ["O", 0.3589, 0.6822, 0.7895], ["O", 0.7186, 0.0237, 0.9596], ["O", 0.766, 0.6061, 0.5285], ["O", 0.513, 0.2143, 0.9553], ["La", 0.4738, 0.2924, 0.4798], ["La", 0.2153, 0.5821, 0.8315], ["O", 0.7925, 0.2876, 0.4351], ["O", 0.131, 0.6222, 0.4109], ["O", 0.9908, 0.9884, 0.665], ["O", 0.8648, 0.7072, 0.7182], ["O", 0.2781, 0.8472, 0.6739], ["O", 0.5414, 0.5097, 0.4414], ["La", 0.0002, 0.2563, 0.459], ["O", 0.5329, 0.5071, 0.8578], ["O", 0.4615, 0.9652, 0.4399], ["O", 0.7816, 0.4625, 0.9588], ["O", 0.6628, 0.3338, 0.5086], ["Ba", 0.916, 0.1555, 0.7158], ["O", 0.863, 0.8877, 0.8259], ["La", 0.373, 0.941, 0.5115], ["O", 0.0259, 0.215, 0.594], ["Ba", 0.4555, 0.533, 0.9261], ["O", 0.0389, 0.7441, 0.956], ["O", 0.1055, 0.7541, 0.5264], ["O", 0.4294, 0.92, 0.5784], ["Ba", 0.1858, 0.1678, 0.9091], ["O", 0.1277, 0.4369, 0.7854], ["Ba", 0.074, 0.4078, 0.6446], ["La", 0.0165, 0.9313, 0.5016], ["O", 0.2067, 0.5281, 0.9579], ["O", 0.009, 0.3771, 0.5181], ["O", 0.7256, 0.6959, 0.4366], ["Ba", 0.3569, 0.5683, 0.7205], ["O", 0.284, 0.9845, 0.9581], ["O", 0.3652, 0.0767, 0.7579], ["O", 0.1871, 0.0358, 0.5268], ["O", 0.5312, 0.7714, 0.7139], ["Ba", 0.4017, 0.4743, 0.58], ["La", 0.2397, 0.2594, 0.7608], ["La", 0.5047, 0.1191, 0.5934], ["O", 0.6202, 0.1313, 0.4154], ["Ba", 0.2176, 0.0925, 0.6546], ["O", 0.8631, 0.4679, 0.8002], ["La", 0.5062, 0.9939, 0.9328], ["La", 0.6224, 0.7483, 0.557], ["O", 0.8571, 0.6592, 0.8963], ["La", 0.9894, 0.321, 0.83], ["O", 0.5201, 0.9025, 0.7976], ["O", 0.0722, 0.9811, 0.8888], ["O", 0.3652, 0.9528, 0.8812], ["O", 0.3675, 0.376, 0.9857]]}, "structure_after_r2scan": {"lattice_angstrom": [[10.88, 0.0, 0.0], [0.0, 10.88, 0.0], [0.0, 0.0, 34.15]], "sites_fractional": [["Si", 0.9776, 0.9757, 0.3982], ["Si", 0.266, 0.2718, 0.3999], ["Si", 0.02, 0.5245, 0.3965], ["Si", 0.2343, 0.7274, 0.3993], ["Si", 0.5166, 0.0207, 0.3999], ["Si", 0.7259, 0.2246, 0.3979], ["Si", 0.4864, 0.4734, 0.3982], ["Si", 0.7781, 0.7643, 0.398], ["Si", 0.1252, 0.3759, 0.3589], ["Si", 0.373, 0.126, 0.3606], ["Si", 0.127, 0.8732, 0.3604], ["Si", 0.3785, 0.6228, 0.3597], ["Si", 0.6262, 0.3704, 0.358], ["Si", 0.871, 0.119, 0.3588], ["Si", 0.6276, 0.8761, 0.3609], ["Si", 0.8795, 0.6279, 0.3566], ["Si", 0.9984, 0.2486, 0.3196], ["Si", 0.2501, 1.0, 0.3198], ["Si", 0.0041, 0.7528, 0.3178], ["Si", 0.2513, 0.4997, 0.3186], ["Si", 0.4973, 0.248, 0.3185], ["Si", 0.748, 0.9975, 0.3181], ["Si", 0.502, 0.751, 0.3199], ["Si", 0.7507, 0.4997, 0.3189], ["Si", 0.125, 0.125, 0.2788], ["Si", 0.375, 0.375, 0.2788], ["Si", 0.125, 0.625, 0.2788], ["Si", 0.375, 0.875, 0.2788], ["Si", 0.625, 0.125, 0.2788], ["Si", 0.875, 0.375, 0.2788], ["Si", 0.625, 0.625, 0.2788], ["Si", 0.875, 0.875, 0.2788], ["Si", 0.0, 0.0, 0.2389], ["Si", 0.25, 0.25, 0.2389], ["Si", 0.0, 0.5, 0.2389], ["Si", 0.25, 0.75, 0.2389], ["Si", 0.5, 0.0, 0.2389], ["Si", 0.75, 0.25, 0.2389], ["Si", 0.5, 0.5, 0.2389], ["Si", 0.75, 0.75, 0.2389], ["Si", 0.125, 0.375, 0.1991], ["Si", 0.375, 0.125, 0.1991], ["Si", 0.125, 0.875, 0.1991], ["Si", 0.375, 0.625, 0.1991], ["Si", 0.625, 0.375, 0.1991], ["Si", 0.875, 0.125, 0.1991], ["Si", 0.625, 0.875, 0.1991], ["Si", 0.875, 0.625, 0.1991], ["Si", 0.0, 0.25, 0.1593], ["Si", 0.25, 0.0, 0.1593], ["Si", 0.0, 0.75, 0.1593], ["Si", 0.25, 0.5, 0.1593], ["Si", 0.5, 0.25, 0.1593], ["Si", 0.75, 0.0, 0.1593], ["Si", 0.5, 0.75, 0.1593], ["Si", 0.75, 0.5, 0.1593], ["Si", 0.125, 0.125, 0.1195], ["Si", 0.375, 0.375, 0.1195], ["Si", 0.125, 0.625, 0.1195], ["Si", 0.375, 0.875, 0.1195], ["Si", 0.625, 0.125, 0.1195], ["Si", 0.875, 0.375, 0.1195], ["Si", 0.625, 0.625, 0.1195], ["Si", 0.875, 0.875, 0.1195], ["Si", 0.9984, 0.0032, 0.0798], ["Si", 0.2487, 0.251, 0.0803], ["Si", 0.9982, 0.5016, 0.0789], ["Si", 0.2507, 0.7499, 0.0787], ["Si", 0.499, 0.0009, 0.0793], ["Si", 0.7478, 0.2519, 0.0785], ["Si", 0.4978, 0.5011, 0.079], ["Si", 0.7521, 0.7484, 0.0799], ["Si", 0.1221, 0.374, 0.0402], ["Si", 0.3732, 0.1272, 0.04], ["Si", 0.1251, 0.8785, 0.0404], ["Si", 0.3739, 0.6259, 0.0375], ["Si", 0.6199, 0.3742, 0.0381], ["Si", 0.8761, 0.1305, 0.0386], ["Si", 0.6255, 0.8739, 0.041], ["Si", 0.8769, 0.6272, 0.0377], ["Si", 0.0208, 0.2356, 0.9976], ["Si", 0.2282, 0.0231, 0.0015], ["Si", 0.9852, 0.7782, 0.9995], ["Si", 0.26, 0.4796, 0.0], ["Si", 0.4709, 0.2691, 0.9981], ["Si", 0.7687, 0.9809, 0.0031], ["Si", 0.5243, 0.7335, 0.9996], ["Si", 0.7288, 0.5192, 0.0001], ["O", 0.401, 0.3578, 0.7345], ["La", 0.7661, 0.4924, 0.4753], ["La", 0.9859, 0.5281, 0.9336], ["La", 0.3442, 0.868, 0.7471], ["La", 0.4897, 0.8397, 0.651], ["O", 0.1241, 0.2394, 0.7034], ["O", 0.4869, 0.1154, 0.5191], ["O", 0.984, 0.2867, 0.9546], ["La", 0.2031, 0.828, 0.9072], ["O", 0.4724, 0.6599, 0.6113], ["O", 0.0265, 0.0366, 0.4381], ["La", 0.1714, 0.2337, 0.5488], ["O", 0.5768, 0.2163, 0.8022], ["O", 0.9468, 0.1369, 0.7937], ["La", 0.7128, 0.0508, 0.5117], ["Ba", 0.2303, 0.7581, 0.5923], ["La", 0.963, 0.5101, 0.739], ["O", 0.848, 0.8967, 0.5416], ["O", 0.5984, 0.874, 0.5032], ["La", 0.7422, 0.077, 0.8174], ["O", 0.869, 0.4702, 0.6029], ["O", 0.6224, 0.6219, 0.9875], ["O", 0.7242, 0.0237, 0.7489], ["O", 0.4828, 0.7846, 0.957], ["O", 0.096, 0.7488, 0.8443], ["Ba", 0.2145, 0.5728, 0.4906], ["O", 0.7145, 0.1119, 0.5774], ["O", 0.1255, 0.1285, 0.9883], ["O", 0.1299, 0.878, 0.7546], ["O", 0.9716, 0.7472, 0.6185], ["O", 0.2936, 0.7604, 0.4413], ["La", 0.9565, 0.6181, 0.5615], ["O", 0.315, 0.235, 0.5985], ["La", 0.8443, 0.2975, 0.5627], ["O", 0.0631, 0.4681, 0.8747], ["O", 0.9641, 0.4739, 0.4372], ["O", 0.3803, 0.3702, 0.4107], ["O", 0.7894, 0.2731, 0.8556], ["La", 0.6544, 0.412, 0.8189], ["O", 0.12, 0.5864, 0.698], ["La", 0.0622, 0.9621, 0.815], ["O", 0.2115, 0.1718, 0.8299], ["La", 0.5175, 0.7397, 0.4552], ["Ba", 0.8513, 0.8889, 0.9086], ["Ba", 0.769, 0.6034, 0.6548], ["O", 0.4785, 0.0572, 0.6569], ["O", 0.865, 0.3994, 0.6959], ["O", 0.4249, 0.6944, 0.5146], ["La", 0.4229, 0.0806, 0.8266], ["O", 0.3276, 0.3708, 0.5162], ["O", 0.3318, 0.6795, 0.8815], ["La", 0.0547, 0.7982, 0.6923], ["La", 0.861, 0.9409, 0.6092], ["O", 0.8747, 0.8789, 0.9897], ["O", 0.9199, 0.1359, 0.5093], ["Ba", 0.746, 0.246, 0.9289], ["O", 0.6793, 0.6623, 0.805], ["O", 0.6908, 0.8222, 0.6205], ["O", 0.172, 0.5334, 0.5804], ["O", 0.6217, 0.0241, 0.8784], ["La", 0.5036, 0.7265, 0.8367], ["La", 0.886, 0.665, 0.8334], ["Ba", 0.5457, 0.1733, 0.7229], ["La", 0.6993, 0.8138, 0.7533], ["O", 0.2121, 0.2394, 0.4425], ["O", 0.8778, 0.8693, 0.4134], ["O", 0.3546, 0.6784, 0.7896], ["O", 0.7143, 0.0246, 0.9612], ["O", 0.7545, 0.6094, 0.5296], ["O", 0.5117, 0.2137, 0.9558], ["La", 0.4776, 0.2944, 0.481], ["La", 0.2147, 0.5793, 0.8326], ["O", 0.7863, 0.2812, 0.4371], ["O", 0.1286, 0.6225, 0.4107], ["O", 0.9836, 0.9864, 0.6649], ["O", 0.8646, 0.703, 0.7205], ["O", 0.2728, 0.8449, 0.6755], ["O", 0.54, 0.5081, 0.4418], ["La", 0.9946, 0.2558, 0.4592], ["O", 0.5265, 0.5047, 0.8595], ["O", 0.4611, 0.9599, 0.4389], ["O", 0.7819, 0.4627, 0.96], ["O", 0.6603, 0.3373, 0.5113], ["Ba", 0.907, 0.152, 0.7147], ["O", 0.857, 0.8836, 0.8239], ["La", 0.3741, 0.9402, 0.5094], ["O", 0.0215, 0.2209, 0.5941], ["Ba", 0.4528, 0.5406, 0.9273], ["O", 0.0366, 0.7428, 0.9563], ["O", 0.0997, 0.7471, 0.5254], ["O", 0.433, 0.9173, 0.5774], ["Ba", 0.1838, 0.1645, 0.9077], ["O", 0.126, 0.4366, 0.786], ["Ba", 0.0666, 0.4068, 0.6438], ["La", 0.0188, 0.9288, 0.5024], ["O", 0.2056, 0.5271, 0.9589], ["O", 0.9667, 0.3979, 0.5155], ["O", 0.7263, 0.6925, 0.4359], ["Ba", 0.3492, 0.5676, 0.7189], ["O", 0.2808, 0.9787, 0.9595], ["O", 0.357, 0.0764, 0.7578], ["O", 0.1885, 0.0259, 0.5297], ["O", 0.5283, 0.7677, 0.7142], ["Ba", 0.3916, 0.4619, 0.582], ["La", 0.2347, 0.2597, 0.7593], ["La", 0.4978, 0.1141, 0.5927], ["O", 0.6168, 0.1292, 0.415], ["Ba", 0.2115, 0.0898, 0.6552], ["O", 0.8622, 0.4643, 0.8012], ["La", 0.5024, 0.9944, 0.9324], ["La", 0.6043, 0.7435, 0.5582], ["O", 0.8554, 0.656, 0.8959], ["La", 0.9895, 0.3171, 0.8303], ["O", 0.5124, 0.9019, 0.798], ["O", 0.0596, 0.9844, 0.888], ["O", 0.3496, 0.9737, 0.8826], ["O", 0.3678, 0.3765, 0.9866]]}, "definitions": "The barrier for holes is the channel's valence edge less the insulator's, and that for electrons is the insulator's conduction edge less the channel's. By our own rule, the glass's valence edge passes over one filled level for every 20 anions, which in oxides usually puts it 0.2 to 0.7 eV under the highest, and with nitrogen can put it further. Its conduction edge passes over up to as many empty levels that are spread over fewer than ten atoms.", "run_times": ["r²SCAN and HSE06 on the channel's crystal in our DFT code (8 atoms): 26 s on 16 vCPUs (Intel Xeon).", "melt, quench and vibrations of the glass with PET-MAD, 6 runs (94 atoms): 910 to 2,899 s each on 4 vCPUs (AMD EPYC, Intel Xeon).", "r²SCAN relaxation of the glass in our DFT code, 6 runs (94 atoms): 314 to 965 s each on 16 vCPUs (AMD EPYC, Intel Xeon).", "levels of the glass in our DFT code, once with HSE06 and twice with dielectric-dependent PBE0, 6 runs (94 atoms): 373 to 571 s each on 16 vCPUs (AMD EPYC, Intel Xeon).", "melt and quench of the insulator on the channel with PET-MAD, 10 runs (205 atoms): 444 to 1,368 s each on 16 vCPUs (AMD EPYC, Intel Xeon).", "r²SCAN relaxation of the stack in our DFT code, 10 runs (205 atoms): 143 to 849 s each on 16 vCPUs (AMD EPYC, Intel Xeon)."]}